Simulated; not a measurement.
{"material": "amorphous SiO₂/largely crystalline HfO₂ with an oxide layer of Gd, at 10.9×10¹⁴ cations/cm²", "family": "thinner and thicker dipole layers between amorphous silica and largely crystalline hafnia", "design": {"dopant": "Gd", "codopant": null, "share": 50, "cations": 12}, "added_cations_1e14_per_cm2": {"Gd": 10.88}, "method": "Learned potentials made this structure. NEP89 quenched the two films, and PET-MAD relaxed them, and then, with every mass set to 25 u, melted the middle of the stack at 5000 K, held it at 3200 K for 4.5 ps, cooled it to 1400 K in 9 ps and then to 100 K, and relaxed it. r²SCAN in VASP at 420 eV (PAW, Γ point, dipole correction) then relaxed it for up to 12 steps, towards 0.12 eV/Å. Atoms tagged 0 stayed where the potentials put them, and those tagged 2 moved as one body. A threshold shift is the vacuum step of a blank, which is the same stack with a layer of HfO₂, less this stack's. The learned potential is poor for open 4f shells, so it melted Y in place of Gd, and only the DFT relaxation tells the two apart. There Gd is trivalent, with its 4f electrons held in the core, so their levels are left out of the gap. Our DFT code has no PAW file of Eu, Gd or Yb with 4f in the core, so VASP calculated these cells. The undoped ones are our DFT code's. The blank's layer has as many cations as this one. What HSE06 adds to the blank is taken from a blank with eight. No cell was tested for whether bonds still join the silica to the hafnia.", "check_against_measurements": "At this dose the method failed its check. With La, Al and Y, mean shifts from the blank were 0.37 V off, where predicting no shift gives 0.29, though the three came out in the measured order. From the stack with no layer, which wasn't the check's zero, they were 0.20 V off. The measured values were interpolated or scaled from other doses, and the other elements and quantities are unchecked at this one. Measured with Gd alone, in other stacks: about −0.35 V from a cap of unknown dose, though +0.11 V without the gate's silicon overlayer (Caraveo-Frescas et al., Applied Physics Letters, 2012).", "limits": "There is no silicon channel, gate metal or fixed charge, and the layer was put at the interface by hand. The potentials have no explicit long-range electrostatics. PET-MAD's energies favour large dipoles more than r²SCAN's do, so it probably exaggerates differences between layers. The slab's free faces can set its gap. The melt's height is fixed by an assumed volume for each oxide, which the added thickness mostly repeats.", "note": "This is one small glass. Its step scatters from glass to glass by 0.6 to 1.2 V, depending on the layer, so only the mean of many is a prediction. A state's shares are of its weight inside VASP's PAW spheres, and another division would give other shares.", "zero_of_the_shifts": "The blank only adds HfO₂ to HfO₂, which should shift nothing, yet its vacuum step lies 0.41 ± 0.05 V from that of the stack with no layer, for an unknown cause. So the zero of these shifts is unsure by about that much, and those from the blank were mostly more negative than the measured ones.", "threshold_shift_of_all_cells_V": {"mean": -0.701, "standard_error": 0.078, "cells": 128, "mean_from_the_stack_with_no_layer": -0.291}, "r2SCAN": {"vacuum_step_hafnia_less_silica_eV": -0.075, "slab_gap_eV": 3.644, "highest_filled_state_shares": {"Si": 0.0, "O": 0.86, "Hf": 0.01, "Gd": 0.13}, "lowest_empty_state_shares": {"Si": 0.25, "O": 0.47, "Hf": 0.04, "Gd": 0.24}, "threshold_shift_V": -1.428, "largest_force_left_eV_per_angstrom": 0.113, "dopants": {"Gd": {"effective_coordination_number": 5.17, "oxygen_bond_angstrom": 2.286, "share_of_its_oxygens_on_Si": 0.32, "share_of_its_oxygens_on_Hf": 0.62}}, "Si_O_Si_bridges": 42, "oxygens_on_one_Si": 12, "O_O_bonds": 0}, "structure_from_the_learned_potentials": {"cell_angstrom": [10.5, 10.5, 31.0], "elements": "Si O O Si O O Si O O O O O O O O O O O Si Si O Si O O O O Si Si O O Si O O Si Si O Si O Si Si O O O O Si Si O O O O O O O Si Si O O O Si Si Si O O Si O O O Si O O O Si O O O O Hf O O O O Hf O O O O Hf O O O O O O Hf O Hf O O Hf O O O O Hf Hf Hf Hf Hf O Hf Hf Hf Hf O Hf Hf Hf O Hf O O O O Hf O Hf O O O O O O O O O O Hf O O Hf O Hf O O Gd O O O O O Gd O O O Gd Gd Gd Gd Gd O O Gd O O O O O O Gd O O Gd Gd Gd", "tags": "001001101000110110010000100110111011001001111000011011011100100101110101111211211112112222121222212212221121211121221122111221112212122211222112111111111111111111111111111111", "positions_angstrom": [[9.808, 4.388, 6.228], [6.827, 3.411, 8.022], [0.463, 4.559, 12.851], [0.954, 9.727, 6.676], [6.502, 7.398, 5.68], [4.892, 6.616, 10.108], [2.978, 4.513, 9.431], [2.878, 5.903, 8.584], [8.412, 7.658, 9.992], [0.759, 0.532, 5.69], [5.803, 4.938, 6.232], [9.678, 7.114, 7.684], [6.651, 3.85, 10.522], [4.625, 9.826, 11.172], [9.866, 4.404, 7.843], [3.246, 8.491, 9.361], [0.712, 1.609, 11.095], [4.779, 7.23, 7.517], [6.358, 0.833, 6.664], [9.627, 1.18, 11.274], [8.28, 4.0, 5.834], [10.03, 7.358, 6.12], [0.396, 3.266, 5.736], [7.738, 0.859, 7.562], [5.558, 1.658, 9.976], [0.888, 8.255, 5.994], [6.811, 3.658, 6.426], [10.068, 5.604, 11.993], [2.027, 9.888, 11.282], [4.859, 0.7, 7.38], [10.492, 4.328, 9.319], [3.179, 7.512, 11.762], [5.8, 1.136, 12.658], [3.263, 0.778, 7.814], [5.795, 3.156, 9.286], [3.256, 4.861, 11.009], [3.914, 7.117, 8.86], [10.159, 9.804, 7.698], [4.949, 0.932, 11.317], [6.037, 6.415, 6.875], [4.265, 3.652, 8.841], [5.11, 2.93, 16.395], [5.772, 5.313, 15.516], [1.536, 3.772, 9.276], [4.129, 6.176, 11.512], [0.844, 1.93, 6.541], [7.196, 6.24, 8.034], [6.655, 10.052, 5.683], [10.175, 5.834, 5.554], [3.434, 1.624, 11.735], [0.024, 5.56, 10.401], [2.39, 1.992, 7.104], [9.855, 7.071, 12.563], [2.177, 0.958, 10.853], [7.415, 8.677, 6.077], [9.41, 0.114, 12.464], [9.328, 3.386, 9.981], [2.889, 0.978, 9.393], [9.21, 0.554, 8.21], [8.287, 7.394, 8.452], [6.347, 3.843, 15.835], [6.299, 2.237, 5.819], [8.869, 8.301, 5.433], [3.276, 8.897, 10.94], [10.222, 1.77, 7.74], [8.486, 4.959, 12.008], [8.503, 2.283, 11.9], [8.16, 3.673, 11.072], [7.6, 8.695, 7.719], [9.107, 0.499, 9.862], [2.43, 9.941, 7.344], [1.199, 4.525, 14.351], [2.726, 9.771, 21.779], [7.865, 6.128, 19.351], [7.696, 2.164, 20.457], [6.306, 9.107, 25.556], [4.994, 0.704, 16.854], [0.812, 0.107, 19.87], [2.808, 9.11, 25.558], [9.614, 7.855, 21.044], [5.886, 7.748, 15.305], [5.442, 9.275, 14.224], [3.465, 1.536, 17.894], [4.552, 6.704, 23.554], [4.613, 9.933, 19.86], [4.871, 4.573, 19.661], [4.551, 2.706, 25.13], [9.804, 6.668, 25.515], [1.054, 9.429, 23.745], [2.804, 3.855, 25.567], [9.763, 10.297, 21.926], [6.302, 1.414, 25.501], [5.57, 7.07, 18.314], [2.805, 0.044, 24.024], [1.046, 1.458, 23.545], [6.306, 0.045, 24.028], [4.55, 1.454, 23.544], [6.593, 0.731, 18.043], [9.806, 0.048, 24.031], [9.806, 9.112, 25.562], [9.744, 1.923, 18.356], [4.555, 9.427, 23.739], [8.055, 1.458, 23.548], [4.556, 7.96, 25.134], [9.535, 3.413, 16.953], [6.355, 0.822, 20.054], [1.052, 2.706, 25.135], [4.622, 8.844, 21.511], [6.299, 3.855, 25.558], [9.488, 1.342, 20.36], [6.0, 6.268, 20.111], [9.847, 6.644, 19.291], [8.057, 7.961, 25.135], [6.318, 10.265, 21.908], [6.302, 5.295, 24.034], [2.803, 5.296, 24.04], [1.186, 3.971, 21.258], [2.918, 4.745, 21.986], [1.055, 7.962, 25.14], [9.802, 1.416, 25.505], [6.848, 8.497, 12.918], [4.085, 7.25, 20.527], [7.607, 4.098, 16.829], [9.804, 5.298, 24.041], [8.058, 6.706, 23.553], [4.63, 3.803, 21.493], [6.481, 7.816, 21.346], [10.054, 5.357, 17.662], [8.055, 4.18, 23.748], [8.058, 9.429, 23.742], [6.125, 5.026, 21.884], [2.805, 6.667, 25.511], [8.517, 6.57, 15.237], [2.8, 1.413, 25.496], [1.054, 4.182, 23.753], [6.308, 6.665, 25.505], [8.087, 8.985, 21.576], [4.933, 5.867, 12.844], [4.55, 4.178, 23.742], [8.052, 2.709, 25.135], [9.802, 3.857, 25.567], [0.864, 9.05, 21.082], [3.978, 0.752, 14.953], [1.05, 6.709, 23.557], [4.356, 2.572, 13.958], [4.765, 1.982, 20.695], [10.358, 2.603, 21.508], [0.294, 3.695, 15.416], [2.092, 7.846, 16.517], [3.342, 5.68, 17.242], [2.901, 0.942, 19.897], [6.639, 3.161, 14.366], [2.723, 3.932, 14.284], [1.368, 6.075, 14.749], [3.62, 3.79, 18.084], [7.866, 1.333, 14.048], [8.682, 8.649, 11.781], [3.408, 7.659, 18.356], [2.299, 9.755, 15.664], [4.039, 9.506, 17.074], [9.067, 8.018, 17.739], [6.962, 6.39, 13.829], [8.861, 1.746, 15.867], [2.317, 3.136, 19.866], [8.153, 10.097, 19.892], [0.01, 9.647, 15.921], [1.233, 7.825, 19.54], [3.547, 8.626, 14.245], [7.312, 6.627, 17.114], [0.062, 5.332, 20.601], [6.576, 0.074, 15.324], [3.54, 6.497, 15.213], [8.941, 10.457, 17.249], [10.442, 7.335, 16.041]]}, "structure_after_r2SCAN": {"cell_angstrom": [10.5, 10.5, 31.0], "elements": "Si O O Si O O Si O O O O O O O O O O O Si Si O Si O O O O Si Si O O Si O O Si Si O Si O Si Si O O O O Si Si O O O O O O O Si Si O O O Si Si Si O O Si O O O Si O O O Si O O O O Hf O O O O Hf O O O O Hf O O O O O O Hf O Hf O O Hf O O O O Hf Hf Hf Hf Hf O Hf Hf Hf Hf O Hf Hf Hf O Hf O O O O Hf O Hf O O O O O O O O O O Hf O O Hf O Hf O O Gd O O O O O Gd O O O Gd Gd Gd Gd Gd O O Gd O O O O O O Gd O O Gd Gd Gd", "tags": "001001101000110110010000100110111011001001111000011011011100100101110101111211211112112222121222212212221121211121221122111221112212122211222112111111111111111111111111111111", "positions_angstrom": [[9.808, 4.388, 6.228], [6.827, 3.411, 8.022], [0.486, 4.524, 12.786], [0.954, 9.727, 6.676], [6.502, 7.398, 5.68], [4.882, 6.595, 10.102], [2.969, 4.502, 9.408], [2.878, 5.903, 8.584], [8.428, 7.618, 9.989], [0.759, 0.532, 5.69], [5.803, 4.938, 6.232], [9.678, 7.114, 7.684], [6.654, 3.843, 10.526], [4.63, 9.79, 11.115], [9.866, 4.404, 7.843], [3.231, 8.482, 9.357], [0.774, 1.676, 11.031], [4.779, 7.23, 7.517], [6.358, 0.833, 6.664], [9.694, 1.257, 11.235], [8.28, 4.0, 5.834], [10.03, 7.358, 6.12], [0.396, 3.266, 5.736], [7.738, 0.859, 7.562], [5.585, 1.636, 9.927], [0.888, 8.255, 5.994], [6.811, 3.658, 6.426], [10.14, 5.616, 11.943], [2.024, 9.904, 11.252], [4.859, 0.7, 7.38], [10.517, 4.316, 9.301], [3.129, 7.468, 11.722], [5.906, 1.058, 12.569], [3.263, 0.778, 7.814], [5.796, 3.153, 9.287], [3.228, 4.833, 10.986], [3.914, 7.117, 8.86], [10.159, 9.804, 7.698], [4.998, 0.884, 11.268], [6.037, 6.415, 6.875], [4.265, 3.652, 8.841], [5.396, 2.952, 16.22], [6.019, 5.361, 15.412], [1.547, 3.743, 9.204], [4.095, 6.145, 11.491], [0.844, 1.93, 6.541], [7.196, 6.24, 8.034], [6.655, 10.052, 5.683], [10.175, 5.834, 5.554], [3.506, 1.603, 11.701], [0.09, 5.559, 10.348], [2.39, 1.992, 7.104], [9.999, 7.098, 12.488], [2.223, 0.976, 10.843], [7.415, 8.677, 6.077], [9.573, 0.203, 12.444], [9.34, 3.388, 9.957], [2.918, 0.98, 9.379], [9.21, 0.554, 8.21], [8.287, 7.394, 8.452], [6.62, 3.893, 15.679], [6.299, 2.237, 5.819], [8.869, 8.301, 5.433], [3.257, 8.879, 10.947], [10.222, 1.77, 7.74], [8.539, 5.016, 11.935], [8.549, 2.316, 11.868], [8.179, 3.702, 11.058], [7.6, 8.695, 7.719], [9.135, 0.509, 9.86], [2.43, 9.941, 7.344], [1.345, 4.52, 14.228], [3.044, 9.907, 21.575], [8.176, 6.247, 19.298], [7.987, 2.276, 20.298], [6.666, 9.271, 25.348], [5.258, 0.745, 16.699], [1.05, 0.179, 19.679], [3.168, 9.273, 25.35], [9.922, 7.995, 20.857], [5.819, 7.806, 15.002], [5.509, 9.435, 14.018], [3.686, 1.594, 17.656], [4.912, 6.868, 23.345], [4.95, 10.053, 19.681], [5.171, 4.705, 19.553], [4.911, 2.87, 24.922], [10.164, 6.832, 25.306], [1.414, 9.592, 23.536], [3.164, 4.019, 25.359], [10.083, 10.421, 21.747], [6.662, 1.577, 25.292], [5.876, 7.123, 18.182], [3.165, 0.208, 23.816], [1.407, 1.622, 23.336], [6.666, 0.208, 23.819], [4.91, 1.617, 23.336], [6.859, 0.838, 17.88], [10.166, 0.212, 23.822], [10.166, 9.275, 25.354], [10.049, 2.037, 18.282], [4.915, 9.59, 23.53], [8.415, 1.621, 23.34], [4.916, 8.124, 24.926], [9.762, 3.458, 16.882], [6.654, 0.938, 19.878], [1.412, 2.87, 24.926], [4.944, 8.99, 21.34], [6.659, 4.019, 25.349], [9.783, 1.474, 20.255], [6.291, 6.397, 20.008], [10.144, 6.753, 19.155], [8.417, 8.124, 24.927], [6.657, 10.415, 21.722], [6.663, 5.459, 23.825], [3.163, 5.459, 23.832], [1.517, 4.089, 21.11], [3.284, 4.82, 21.792], [1.415, 8.126, 24.931], [10.162, 1.58, 25.297], [6.954, 8.624, 12.762], [4.404, 7.386, 20.4], [7.844, 4.138, 16.718], [10.164, 5.462, 23.833], [8.418, 6.87, 23.344], [5.005, 3.889, 21.364], [6.794, 7.974, 21.186], [10.193, 5.445, 17.515], [8.415, 4.344, 23.539], [8.418, 9.593, 23.534], [6.48, 5.146, 21.714], [3.165, 6.831, 25.302], [8.647, 6.733, 15.067], [3.16, 1.577, 25.287], [1.414, 4.346, 23.544], [6.668, 6.828, 25.297], [8.404, 9.113, 21.41], [4.927, 5.832, 12.8], [4.91, 4.341, 23.534], [8.413, 2.873, 24.926], [10.162, 4.021, 25.358], [1.17, 9.157, 20.911], [4.246, 0.819, 14.817], [1.41, 6.873, 23.348], [4.582, 2.68, 13.849], [5.07, 2.126, 20.432], [10.666, 2.752, 21.35], [0.494, 3.715, 15.351], [2.311, 7.956, 16.314], [3.555, 5.775, 17.077], [3.157, 1.044, 19.686], [6.93, 3.237, 14.205], [2.822, 3.861, 14.091], [1.55, 6.08, 14.566], [3.936, 3.887, 17.945], [8.103, 1.312, 14.042], [8.836, 8.731, 11.724], [3.685, 7.745, 18.199], [2.464, 9.94, 15.554], [4.291, 9.566, 16.908], [9.368, 8.09, 17.634], [7.052, 6.485, 13.688], [9.053, 1.813, 15.852], [2.55, 3.244, 19.656], [8.463, 10.22, 19.71], [0.175, 9.732, 15.759], [1.539, 7.936, 19.386], [3.603, 8.857, 13.97], [7.638, 6.572, 17.051], [0.432, 5.474, 20.454], [6.743, 0.064, 15.214], [3.724, 6.647, 15.032], [9.181, 10.491, 17.279], [10.647, 7.443, 15.822]]}, "run_times": ["melt and quench of 2 cells with the learned potential PET-MAD, 64 runs (174 atoms): 2,160 to 6,438 s each on 4 vCPUs (AMD EPYC, Intel Xeon).", "r²SCAN relaxation in VASP, 128 runs (174 atoms): 1,332 to 7,507 s each on 16 vCPUs (AMD EPYC, Intel Xeon).", "HSE06 single point in VASP, 4 runs (174 atoms): 1,498 to 1,744 s each on 16 vCPUs (AMD EPYC)."]}